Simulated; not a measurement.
{"formula": "CeS2", "space_group": "Pnma", "property": "Bader charges", "method": {"name": "r²SCAN, with Bader's analysis of the density", "program": "our DFT code", "known_error": "In our tests on over 100 crystals, our DFT code's and VASP's mean charges of an element differed by 0.01 e in the median, and by about 0.3 e at most, in perchlorates, where our DFT code's match a calculation with all the electrons."}, "notes": ["Sites are numbered by element in the order of the structure's list, and are given only where an element's atoms differ by 0.05 e or more.", "A Bader charge is not an oxidation state: in a salt it's usually smaller, and in an alloy it also counts how the atoms share the space.", "Our own script averages the atoms' charges, and gives any maximum of the density on a bond between two like atoms of a non-metal or metalloid to those atoms.", "Electrons between the atoms, as in an electride, count as an atom's unless the density has a maximum there.", "The remaining notes are on the crystal's structure and ground state.", "r²SCAN leaves the 4f electron of trivalent Ce at the Fermi level, which can make an insulator a metal. A partly filled 4f shell has several states in r²SCAN, and a calculation can end in one that is up to 0.1 eV per atom above the lowest.", "r²SCAN can give a metal moments that are too large, or that the real one lacks, and can choose the wrong order."], "caution": "The crystal's structure or ground state is in some doubt; see the notes after the results.", "structure": {"cell": {"a": 8.08, "b": 16.289, "c": 4.105}, "sites": [["Ce", "8d", 0.1292, 0.1115, 0.2198], ["S", "4c", 0.1018, 0.25, 0.6612], ["S", "4c", 0.3936, 0.25, 0.1458], ["S", "8d", 0.1252, 0.5671, 0.241]], "relaxed_in": "r²SCAN", "starting_structure": "a measured one from the Crystallography Open Database"}, "values": {"mean_charges_e": {"Ce": 1.88, "S": -0.94}, "charges_of_unlike_sites_e": {"S1": -0.61, "S2": -0.64, "S3": -1.25}, "mean_basin_volumes_Å3": {"Ce": 19.3, "S": 24.1}}, "ground_state": {"method": "r²SCAN", "program": "our DFT code", "energy_above_hull_meV_per_atom": 7, "magnetic_order": "ferromagnetic", "kind_of_order_is_decided_in_this_method": false}, "notes_on_the_results": {"notes": ["The remaining notes are on the crystal's structure and ground state.", "The crystal's relaxation moved far from the starting structure.", "The magnetic order is undecided, since the lowest states are too close to rank with confidence.", "The ground state's bands, in r²SCAN, touch or overlap only slightly, and that functional can close a real gap."]}, "run_times": {"this_property": ["Our DFT code, r²SCAN single point with Bader charges (24 atoms, 180 k-points, spin-polarised): 11 min on 16 vCPUs (AMD EPYC)."]}}